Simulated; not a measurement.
{"formula": "Ni2SiO4", "space_group": "Fd-3m", "property": "Bader charges", "method": {"name": "r²SCAN+U (U = 2.4 eV on Ni), with Bader's analysis of the density", "program": "our DFT code", "known_error": "In our tests on over 100 crystals, our DFT code's and VASP's mean charges of an element differed by 0.01 e in the median, and by about 0.3 e at most, in perchlorates, where our DFT code's match a calculation with all the electrons."}, "notes": ["A Bader charge is not an oxidation state: in a salt it's usually smaller, and in an alloy it also counts how the atoms share the space.", "Our own script averages the atoms' charges, and gives any maximum of the density on a bond between two like atoms of a non-metal or metalloid to those atoms.", "The remaining notes are on the crystal's structure and ground state.", "The measured crystal that matches it was made under high pressure, and may be only metastable at normal pressure.", "In our tests on oxides of divalent Mn or Ni, the gap in r²SCAN with a U was mostly too narrow, by up to 1.8 eV.", "r²SCAN+U can choose the wrong magnetic order, or give one to a crystal that really has none."], "values": {"mean_charges_e": {"Ni": 1.35, "Si": 3.3, "O": -1.5}, "mean_basin_volumes_Å3": {"Ni": 8.2, "Si": 2.9, "O": 11.5}}, "structure": {"origin_choice": 2, "cell": {"a": 8.057}, "sites": [["Ni", "16c", 0, 0, 0], ["Si", "8b", 0.375, 0.375, 0.375], ["O", "32e", 0.2563, 0.2563, 0.2563]], "relaxed_in": "r²SCAN+U (U = 2.4 eV on Ni)", "starting_structure": "a measured one from the Crystallography Open Database"}, "ground_state": {"method": "r²SCAN+U", "program": "our DFT code", "energy_above_hull_meV_per_atom": 0, "magnetic_order": "antiferromagnetic"}, "run_times": {"this_property": ["Our DFT code, r²SCAN+U single point with Bader charges (28 atoms, 216 k-points, spin-polarised): 2.0 min on 16 vCPUs (Intel Xeon)."]}}